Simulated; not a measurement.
{"material": "Na₀.₅Ag₀.₅NbO₃/KTa₀.₇₅Nb₀.₂₅O₃ on Na₀.₅Ag₀.₅NbO₃(001)", "family": "junctions of perovskite oxides", "design": {"substrate": "Na0.5Ag0.5NbO3", "face": "001", "first": "Na0.5Ag0.5NbO3", "second": "KTa0.75Nb0.25O3"}, "junction": "Na₀.₅Ag₀.₅NbO₃/KTa₀.₇₅Nb₀.₂₅O₃ on Na₀.₅Ag₀.₅NbO₃(001)", "structure": "perovskite", "substrate": "Na₀.₅Ag₀.₅NbO₃", "face": "(001)", "method": {"program": "dft", "version": "0.2.0 for most permittivities and relaxations of superlattices", "settings": "PAW at 520 eV. Each layer is relaxed in r²SCAN as a strained bulk crystal. Its band edges are those of a dielectric-dependent hybrid, which is PBE0 with its share of exact exchange set once to the inverse of the layer's electronic permittivity in r²SCAN. r²SCAN adds the shifts from a finer k-mesh and from spin–orbit coupling. The potentials at the atoms of an r²SCAN superlattice line up the two layers, whose middles are held while the interfaces relax, and the barriers are the mean of its two interfaces'."}, "check_against_measurements": {"summary": "The barrier for holes was compared with five measured junctions (Schafranek et al., 2011; Treske et al., 2015; Baniecki et al., 2017; Kim et al., 2019; Hoffmann et al., 2026), which are too few for a verdict. Two of the five are photoemission values that their authors think 0.3 and 0.4 eV too small, and two more junctions were left out since laboratories disagree. Its mean error was 0.58 eV in a value, more than the measured values' mean size of 0.34 eV, and 0.43 eV in a change between two junctions, which beats predicting no change (0.73 eV) only through one of the five. Two barriers calculated as 1.1 eV were measured as 0.16 and 0.30 eV, and one calculated as −0.54 eV as 0.15 eV. HSE06, which hadn't been chosen beforehand, did better on the same five, with 0.37 eV in a value and 0.16 eV in a change. The barrier for electrons did worse than predicting no change, with a mean error of 1.2 eV on six junctions, whose values were derived from valence offsets and gaps, or from tunnelling fits that their authors call underestimates (Kim et al., 2017 and 2019; Cho et al., 2021). Alloys and the gaps are unchecked.", "properties": {"barrier for holes": {"bar": "missed, with too few cases, an error in a change of 0.43 eV, against a bar of 0.35 and 0.73 for predicting no change, and an error in a value of 0.58 eV, against a bar of 0.17", "least_change_taken_as_resolved": "0.75 eV"}}, "failed": {"barrier for electrons": "an error in a change of 0.83 eV, against a bar of 0.13 and 0.27 for predicting no change"}}, "warnings": "An alloy is one small ordered cell, the interfaces are undoped, and the atoms don't vibrate. Whether a layer could be grown, or would relax its strain, separate or take another structure, is untested. Each bulk layer keeps a centre of inversion, so a ferroelectric is calculated unpolarised. The superlattice's free planes can polarise. In five junctions with a titanate, barring their moves in the plane changed the r²SCAN line-up by up to 0.05 eV. Relaxed in the DFT code's r²SCAN, eleven alloys' lattice constants lay from 0.1% below to 0.8% above the interpolated ones, so an alloy's strains can be out by that much. Two B cations in equal amounts are in rock-salt order, whose gap may be far from a random alloy's. The layers share an AO plane at one interface and a BO₂ plane at the other, and the barriers are the mean of the two. Those planes leave no charge even where the cations' valences differ, so any electron gas is left out.", "definitions": "The barrier for electrons is the second layer's conduction edge less the first's, and that for holes is the first's valence edge less the second's. Of the four methods, the last is the result, and the only one that the check against measurements speaks of. The substrate only sets the lattice in the plane. Strain is positive under tension, against a lattice that in an alloy is interpolated linearly between calculated ones.", "barriers_from_the_first_layer_into_the_second_eV": {"r²SCAN": {"electrons": 0.126, "holes": 0.621}, "HSE06": {"electrons": 0.146, "holes": 0.52}, "dielectric-dependent hybrid": {"electrons": 0.241, "holes": 0.788}, "that hybrid with spin–orbit coupling": {"electrons": 0.189, "holes": 0.877}}, "calculated_alignment": "straddling (type I)", "layers": [{"material": "Na₀.₅Ag₀.₅NbO₃", "is_an_ordered_model_of_an_alloy": true, "strains_along_the_cell_vectors_in_the_plane_percent": [0.0, 0.0], "principal_strains_in_the_plane_percent": [-0.0, -0.0], "strain_along_the_growth_percent": 0.4, "mean_bonds_A": {"Nb–O": 1.989}, "mean_B_O_B_angles_degrees": {"in the plane": 158.2, "across the plane": 160.6}, "electronic_permittivity_r2scan": 6.39, "share_of_exact_exchange": 0.157, "orbitals_of_the_edges_r2scan": {"valence": {"O 2p": 0.421, "Ag 4d": 0.577}, "conduction": {"Nb 4d": 0.999}}, "gap_eV": {"r²SCAN": 1.636, "HSE06": 2.643, "dielectric-dependent hybrid": 2.576, "that hybrid with spin–orbit coupling": 2.486}, "structure_before_relaxing_A": {"symbols": ["O", "O", "O", "O", "O", "O", "O", "O", "O", "O", "O", "O", "Nb", "Nb", "Nb", "Nb", "Na", "Ag", "Na", "Ag"], "cell": [[5.523, 0.0, 0.0], [0.0, 5.523, 0.0], [0.0, 0.0, 7.811]], "positions": [[1.242675, 1.518825, -0.195268], [4.004175, 1.242675, 0.195268], [1.518825, 4.280325, -0.195268], [4.280325, 4.004175, 0.195268], [0.276161, 0.0, 1.95275], [2.485339, 2.7615, 1.95275], [1.242675, 1.518825, 4.100768], [4.004175, 1.242675, 3.710232], [1.518825, 4.280325, 4.100768], [4.280325, 4.004175, 3.710232], [-0.276161, 0.0, 5.85825], [3.037661, 2.7615, 5.85825], [0.0, 0.0, 0.0], [2.7615, 2.7615, 0.0], [0.0, 0.0, 3.9055], [2.7615, 2.7615, 3.9055], [2.7615, 0.0, 1.95275], [0.0, 2.7615, 1.95275], [2.7615, 0.0, 5.85825], [0.0, 2.7615, 5.85825]]}, "structure_after_relaxing_A": {"symbols": ["O", "O", "O", "O", "O", "O", "O", "O", "O", "O", "O", "O", "Nb", "Nb", "Nb", "Nb", "Na", "Ag", "Na", "Ag"], "cell": [[5.523, 0.0, 0.0], [0.0, 5.523, 0.0], [0.0, 0.0, 7.841912]], "positions": [[1.19923, 1.562246, 7.50599], [3.909585, 1.148121, 0.00231], [1.613415, 4.374879, 7.839602], [4.32377, 3.960754, 0.335922], [0.205526, 0.265527, 1.960478], [2.493394, 2.560063, 1.960478], [1.19923, 1.562246, 4.256878], [3.909585, 1.148121, 3.918646], [1.613415, 4.374879, 3.923266], [4.32377, 3.960754, 3.585034], [5.317474, -0.265527, 5.881434], [3.029606, 2.962937, 5.881434], [-0.0, 0.0, -0.0], [2.7615, 2.7615, -0.0], [-0.0, 0.0, 3.920956], [2.7615, 2.7615, 3.920956], [2.782701, -0.022257, 1.960478], [0.037446, 2.722752, 1.960478], [2.740299, 0.022257, 5.881434], [-0.037446, 2.800248, 5.881434]]}}, {"material": "KTa₀.₇₅Nb₀.₂₅O₃", "is_an_ordered_model_of_an_alloy": true, "strains_along_the_cell_vectors_in_the_plane_percent": [-2.16, -2.16], "principal_strains_in_the_plane_percent": [-2.16, -2.16], "strain_along_the_growth_percent": 0.84, "mean_bonds_A": {"Ta–O": 1.972, "Nb–O": 1.974}, "mean_B_O_B_angles_degrees": {"in the plane": 180.0, "across the plane": 180.0}, "electronic_permittivity_r2scan": 5.04, "share_of_exact_exchange": 0.198, "orbitals_of_the_edges_r2scan": {"valence": {"O 2p": 0.999}, "conduction": {"Ta 5d": 0.446, "Nb 4d": 0.549}}, "gap_eV": {"r²SCAN": 2.384, "HSE06": 3.309, "dielectric-dependent hybrid": 3.606, "that hybrid with spin–orbit coupling": 3.552}, "structure_before_relaxing_A": {"symbols": ["O", "O", "O", "O", "O", "O", "O", "O", "O", "O", "O", "O", "Ta", "Ta", "Ta", "Nb", "K", "K", "K", "K"], "cell": [[5.523, 0.0, 0.0], [0.0, 5.523, 0.0], [0.0, 0.0, 8.088341]], "positions": [[1.242675, 1.518825, -0.202215], [4.004175, 1.242675, 0.202215], [1.518825, 4.280325, -0.202215], [4.280325, 4.004175, 0.202215], [0.276142, 0.0, 2.022085], [2.485358, 2.7615, 2.022085], [1.242675, 1.518825, 4.246385], [4.004175, 1.242675, 3.841956], [1.518825, 4.280325, 4.246385], [4.280325, 4.004175, 3.841956], [-0.276142, 0.0, 6.066256], [3.037642, 2.7615, 6.066256], [0.0, 0.0, 0.0], [2.7615, 2.7615, 0.0], [0.0, 0.0, 4.044171], [2.7615, 2.7615, 4.044171], [2.7615, 0.0, 2.022085], [0.0, 2.7615, 2.022085], [2.7615, 0.0, 6.066256], [0.0, 2.7615, 6.066256]]}, "structure_after_relaxing_A": {"symbols": ["O", "O", "O", "O", "O", "O", "O", "O", "O", "O", "O", "O", "Ta", "Ta", "Ta", "Nb", "K", "K", "K", "K"], "cell": [[5.523, 0.0, 0.0], [0.0, 5.523, 0.0], [-4e-06, 1.1e-05, 8.049794]], "positions": [[1.379865, 1.380593, 8.049789], [4.142419, 1.37987, 5e-06], [1.380577, 4.143141, 8.049789], [4.143131, 4.142418, 6e-06], [2e-06, 8e-06, 2.014085], [2.761479, 2.76151, 2.008808], [1.380645, 1.381487, 4.024901], [4.141514, 1.380651, 4.024888], [1.381482, 4.14236, 4.024906], [4.142351, 4.141524, 4.024893], [5.522994, 2e-06, 6.035709], [2.761517, 2.761501, 6.040986], [0.0, 0.0, 0.0], [2.7615, 2.7615, 0.0], [-2e-06, 5e-06, 4.024897], [2.761498, 2.761505, 4.024897], [2.761486, -1e-06, 2.014936], [-9e-06, 2.7615, 2.014937], [2.76151, 1.2e-05, 6.034859], [5e-06, 2.76151, 6.034858]]}}], "superlattice": {"thicknesses_A": {"KTa₀.₇₅Nb₀.₂₅O₃": 22.1, "Na₀.₅Ag₀.₅NbO₃": 25.5}, "atoms_held": [1, 3, 6, 8, 11, 14, 17, 20, 23, 26, 29, 31, 34, 36, 39, 42, 45, 48, 51, 53, 56, 59, 63, 66, 70, 73, 76, 79, 82, 85, 89, 92, 95, 98, 102, 105, 108, 111, 115, 118], "structure_before_relaxing_A": {"symbols": ["O", "O", "O", "O", "O", "O", "O", "O", "O", "O", "O", "O", "O", "O", "O", "O", "O", "O", "O", "O", "O", "O", "O", "O", "O", "O", "O", "O", "O", "O", "O", "O", "O", "Ta", "Ta", "Ta", "Ta", "Ta", "Ta", "Ta", "Ta", "Nb", "Nb", "Nb", "K", "K", "K", "K", "K", "K", "K", "K", "K", "K", "K", "O", "O", "O", "O", "O", "O", "O", "O", "O", "O", "O", "O", "O", "O", "O", "O", "O", "O", "O", "O", "O", "O", "O", "O", "O", "O", "O", "O", "O", "O", "O", "O", "O", "O", "O", "O", "O", "O", "O", "Nb", "Nb", "Nb", "Nb", "Nb", "Nb", "Nb", "Nb", "Nb", "Nb", "Nb", "Nb", "Nb", "Na", "Na", "Na", "Ag", "Ag", "Ag", "Na", "Na", "Na", "Na", "Ag", "Ag", "Ag"], "cell": [[5.523, 0.0, 0.0], [0.0, 5.523, 0.0], [-1.1e-05, 3e-05, 47.623148]], "positions": [[1.379858, 1.380612, 47.623142], [1.379865, 1.380593, 8.049789], [1.379861, 1.380604, 16.099583], [4.142415, 1.379881, 8.049799], [4.142411, 1.379892, 16.099593], [1.38057, 4.14316, 47.623142], [1.380577, 4.143141, 8.049789], [1.380573, 4.143152, 16.099583], [4.143127, 4.142429, 8.0498], [4.143123, 4.14244, 16.099594], [2e-06, 8e-06, 2.014085], [-2e-06, 1.9e-05, 10.063879], [5.522994, 3e-05, 18.113673], [2.761479, 2.76151, 2.008808], [2.761475, 2.761521, 10.058602], [2.761471, 2.761532, 18.108396], [1.380645, 1.381487, 4.024901], [1.380641, 1.381498, 12.074695], [1.380637, 1.381509, 20.124489], [4.141514, 1.380651, 4.024888], [4.14151, 1.380662, 12.074682], [4.141506, 1.380673, 20.124476], [1.381482, 4.14236, 4.024906], [1.381478, 4.142371, 12.0747], [1.381474, 4.142382, 20.124494], [4.142351, 4.141524, 4.024893], [4.142347, 4.141535, 12.074687], [4.142343, 4.141546, 20.124481], [5.522994, 5.523002, 6.035709], [5.52299, 1.3e-05, 14.085503], [2.761517, 2.761501, 6.040986], [2.761513, 2.761512, 14.09078], [2.761509, 2.761523, 22.140574], [0.0, 0.0, -0.0], [5.522996, 1.1e-05, 8.049794], [5.522992, 2.2e-05, 16.099588], [2.761496, 2.761511, 8.049794], [2.761492, 2.761522, 16.099588], [5.522998, 5e-06, 4.024897], [5.522994, 1.6e-05, 12.074691], [5.52299, 2.7e-05, 20.124485], [2.761498, 2.761505, 4.024897], [2.761494, 2.761516, 12.074691], [2.76149, 2.761527, 20.124485], [2.761486, 5.522999, 2.014936], [2.761482, 1e-05, 10.06473], [2.761478, 2.1e-05, 18.114524], [5.522991, 2.7615, 2.014937], [5.522987, 2.761511, 10.064731], [5.522983, 2.761522, 18.114525], [2.76151, 1.2e-05, 6.034859], [2.761506, 2.3e-05, 14.084653], [5e-06, 2.76151, 6.034858], [1e-06, 2.761521, 14.084652], [-3e-06, 2.761532, 22.134446], [1.199219, 1.562276, 23.76149], [1.199219, 1.562276, 31.603401], [1.199219, 1.562276, 39.445313], [3.909574, 1.148151, 24.099722], [3.909574, 1.148151, 31.941634], [3.909574, 1.148151, 39.783545], [3.909585, 1.148121, 0.00231], [1.613404, 4.374909, 24.095102], [1.613404, 4.374909, 31.937014], [1.613404, 4.374909, 39.778925], [4.323759, 3.960784, 24.433334], [4.323759, 3.960784, 32.275245], [4.323759, 3.960784, 40.117158], [4.32377, 3.960754, 0.335922], [0.205515, 0.265557, 26.05789], [0.205515, 0.265557, 33.899801], [0.205515, 0.265557, 41.741714], [2.493383, 2.560093, 26.05789], [2.493383, 2.560093, 33.899801], [2.493383, 2.560093, 41.741714], [1.199219, 1.562276, 28.354289], [1.199219, 1.562276, 36.196202], [1.199219, 1.562276, 44.038114], [3.909574, 1.148151, 28.016058], [3.909574, 1.148151, 35.85797], [3.909574, 1.148151, 43.699882], [1.613404, 4.374909, 28.020678], [1.613404, 4.374909, 35.86259], [1.613404, 4.374909, 43.704502], [4.323759, 3.960784, 27.682445], [4.323759, 3.960784, 35.524358], [4.323759, 3.960784, 43.36627], [5.317463, 5.257503, 22.136934], [5.317463, 5.257503, 29.978846], [5.317463, 5.257503, 37.820758], [5.317463, 5.257503, 45.662669], [3.029595, 2.962967, 29.978846], [3.029595, 2.962967, 37.820758], [3.029595, 2.962967, 45.662669], [5.522989, 3e-05, 24.097412], [5.522989, 3e-05, 31.939323], [5.522989, 3e-05, 39.781236], [2.761489, 2.76153, 24.097412], [2.761489, 2.76153, 31.939323], [2.761489, 2.76153, 39.781236], [2.7615, 2.7615, 0.0], [5.522989, 3e-05, 28.018367], [5.522989, 3e-05, 35.86028], [5.522989, 3e-05, 43.702192], [2.761489, 2.76153, 28.018367], [2.761489, 2.76153, 35.86028], [2.761489, 2.76153, 43.702192], [2.78269, 5.500773, 26.05789], [2.78269, 5.500773, 33.899801], [2.78269, 5.500773, 41.741714], [0.037435, 2.722782, 26.05789], [0.037435, 2.722782, 33.899801], [0.037435, 2.722782, 41.741714], [2.740288, 0.022287, 22.136934], [2.740288, 0.022287, 29.978846], [2.740288, 0.022287, 37.820758], [2.740288, 0.022287, 45.662669], [5.485543, 2.800278, 29.978846], [5.485543, 2.800278, 37.820758], [5.485543, 2.800278, 45.662669]]}, "structure_after_relaxing_A": {"symbols": ["O", "O", "O", "O", "O", "O", "O", "O", "O", "O", "O", "O", "O", "O", "O", "O", "O", "O", "O", "O", "O", "O", "O", "O", "O", "O", "O", "O", "O", "O", "O", "O", "O", "Ta", "Ta", "Ta", "Ta", "Ta", "Ta", "Ta", "Ta", "Nb", "Nb", "Nb", "K", "K", "K", "K", "K", "K", "K", "K", "K", "K", "K", "O", "O", "O", "O", "O", "O", "O", "O", "O", "O", "O", "O", "O", "O", "O", "O", "O", "O", "O", "O", "O", "O", "O", "O", "O", "O", "O", "O", "O", "O", "O", "O", "O", "O", "O", "O", "O", "O", "O", "Nb", "Nb", "Nb", "Nb", "Nb", "Nb", "Nb", "Nb", "Nb", "Nb", "Nb", "Nb", "Nb", "Na", "Na", "Na", "Ag", "Ag", "Ag", "Na", "Na", "Na", "Na", "Ag", "Ag", "Ag"], "cell": [[5.523, 0.0, 0.0], [0.0, 5.523, 0.0], [-1.1e-05, 3e-05, 47.623148]], "positions": [[1.212611, 1.534748, 47.486471], [1.379865, 1.380593, 8.049789], [1.379117, 1.384331, 16.08531], [4.142415, 1.379881, 8.049799], [4.141002, 1.382286, 16.099389], [1.514208, 4.287124, 47.616966], [1.380577, 4.143141, 8.049789], [1.380532, 4.145294, 16.093116], [4.143127, 4.142429, 8.0498], [4.142453, 4.144461, 16.10876], [0.037207, 0.043067, 2.017636], [-2e-06, 1.9e-05, 10.063879], [5.545742, 0.015817, 18.105818], [2.721756, 2.710539, 2.018812], [2.761475, 2.761521, 10.058602], [2.738489, 2.750785, 18.102948], [1.390207, 1.371084, 4.063354], [1.380641, 1.381498, 12.074695], [1.428178, 1.337491, 20.193613], [4.152322, 1.382692, 4.033215], [4.14151, 1.380662, 12.074682], [4.152457, 1.387876, 20.10479], [1.378767, 4.131018, 4.027961], [1.381478, 4.142371, 12.0747], [1.370375, 4.12503, 20.134277], [4.139882, 4.143505, 4.002738], [4.142347, 4.141535, 12.074687], [4.143136, 4.143294, 20.068176], [5.518378, 5.513563, 6.03823], [5.52299, 1.3e-05, 14.085503], [2.769454, 2.765993, 6.04473], [2.761513, 2.761512, 14.09078], [2.839954, 2.785259, 22.115249], [0.03493, -0.016842, -0.000828], [5.522996, 1.1e-05, 8.049794], [5.525178, 0.005241, 16.100038], [2.761496, 2.761511, 8.049794], [2.760473, 2.764963, 16.091732], [5.534885, -0.005833, 4.02793], [5.522994, 1.6e-05, 12.074691], [5.5128, 0.038223, 20.122958], [2.769012, 2.749243, 4.031834], [2.761494, 2.761516, 12.074691], [2.76036, 2.807084, 20.107102], [2.781324, 5.501092, 2.036753], [2.761482, 1e-05, 10.06473], [2.761913, 0.012587, 18.111674], [5.542962, 2.752748, 2.035141], [5.522987, 2.761511, 10.064731], [5.521284, 2.77305, 18.106579], [2.765342, -0.004331, 6.03843], [2.761506, 2.3e-05, 14.084653], [0.002963, 2.759006, 6.03844], [1e-06, 2.761521, 14.084652], [0.003707, 2.813282, 22.074583], [1.210256, 1.540369, 23.965663], [1.199219, 1.562276, 31.603401], [1.184392, 1.558489, 39.435722], [3.899636, 1.116583, 24.093893], [3.909574, 1.148151, 31.941634], [3.876346, 1.11516, 39.773233], [3.967864, 1.217786, -0.019028], [1.625657, 4.365363, 24.030571], [1.613404, 4.374909, 31.937014], [1.59022, 4.350516, 39.778125], [4.384115, 3.895732, 24.283469], [4.323759, 3.960784, 32.275245], [4.324791, 3.9412, 40.131357], [4.243423, 4.028691, 0.146795], [0.172046, 0.144036, 26.07283], [0.205515, 0.265557, 33.899801], [0.167462, 0.262255, 41.735196], [2.55753, 2.623604, 26.059615], [2.493383, 2.560093, 33.899801], [2.493456, 2.564642, 41.736846], [1.161471, 1.594992, 28.304891], [1.199219, 1.562276, 36.196202], [1.136966, 1.617068, 43.986897], [3.859426, 1.103404, 28.005108], [3.909574, 1.148151, 35.85797], [3.866852, 1.113819, 43.700629], [1.658031, 4.411761, 28.050258], [1.613404, 4.374909, 35.86259], [1.650282, 4.420301, 43.685414], [4.392199, 3.901725, 27.733387], [4.323759, 3.960784, 35.524358], [4.339475, 3.941001, 43.426512], [5.43601, 5.477948, 22.102203], [5.327446, 5.262621, 29.980135], [5.317463, 5.257503, 37.820758], [5.370697, 5.340756, 45.658808], [3.02692, 2.924163, 29.984976], [3.029595, 2.962967, 37.820758], [2.929425, 2.916677, 45.653746], [5.49761, 0.121644, 24.101498], [5.522989, 3e-05, 31.939323], [5.56756, 0.09614, 39.756037], [2.775291, 2.881984, 24.09408], [2.761489, 2.76153, 31.939323], [2.842631, 2.825793, 39.799668], [2.810485, 2.745276, 0.009823], [5.479503, 0.155838, 28.042826], [5.522989, 3e-05, 35.86028], [5.616323, -0.072009, 43.68747], [2.796726, 2.927959, 28.007562], [2.761489, 2.76153, 35.86028], [2.80964, 2.651938, 43.700727], [2.683316, 5.675912, 26.051054], [2.78269, 5.500773, 33.899801], [2.856148, 5.474876, 41.729642], [0.102262, 2.80207, 26.052375], [0.037435, 2.722782, 33.899801], [0.069741, 2.748133, 41.754568], [2.716904, 0.152313, 22.120887], [2.712258, 0.112016, 29.995299], [2.740288, 0.022287, 37.820758], [2.845067, -0.088871, 45.660631], [5.519955, 2.84356, 29.99504], [5.485543, 2.800278, 37.820758], [5.499089, 2.786424, 45.681122]]}}, "run_times": ["r²SCAN relaxation of a strained layer in the DFT code, 4 runs (20 atoms): 26 to 99 s each on 16 vCPUs (AMD EPYC).", "r²SCAN bands and permittivity of a strained layer in the DFT code, 2 runs (20 atoms): 56 to 90 s each on 16 vCPUs (AMD EPYC).", "r²SCAN, HSE06, dielectric-dependent hybrid and spin–orbit levels of a strained layer in the DFT code, 2 runs (20 atoms): 52 to 91 s each on 16 vCPUs (AMD EPYC).", "r²SCAN relaxation of the superlattice (120 atoms): 337 s on 16 vCPUs (AMD EPYC)."]}